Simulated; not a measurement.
{"reaction": "Pb(NEt2)4 → Pb(NHEt)(NEt2)3 + C2H4", "what": "Loss of an alkene from NEt2 in tetrakis(diethylamido)lead, in the gas", "ligands": {"NEt2": "diethylamido", "NHEt": "ethylamido"}, "about": "Each species is calculated as one uncharged molecule in vacuum, in its lowest form found, whatever its form in a real solid, liquid or vapour. Molecules are chosen to fill series, and some have never been made.", "series": ["Loss of an alkene from NEt2 in M(NEt2)4, in the gas", "Loss of an alkene from X in PbX4, in the gas"], "method": {"program": "The DFT code, in Gaussian basis sets, with all electrons and scalar relativity (X2C).", "structures": "Shapes, conformers and spins were searched with the learned potential OrbMol-v2. The lowest few of each spin were then relaxed in PBE0-D3(BJ), which also gave the harmonic vibrations. That used x2c-TZVPPall on C and H, and the energies' basis on other atoms.", "energies": "Single points on those structures, each with a search for lower electronic states, in x2c-TZVPPall (quadruple zeta from K on) with added diffuse functions, and with no counterpoise correction. Open shells are unrestricted, and so is a singlet where that lowers it. Each species has the spin that is lowest in ωB97M-V, which is the main method. ωB97M(2) is a double hybrid.", "thermal_terms": "An ideal gas at 1 bar, of rigid rotors with PBE0-D3(BJ)'s unscaled harmonic vibrations. The entropy of modes under about 100 cm⁻¹ is damped by Grimme's formula. Only one conformer counts, so entropies and free energies of floppy molecules are rough. All the methods share these terms, and the spin–orbit shift.", "charges_and_bond_orders": "Intrinsic charges and spin populations come from the DFT code's own form of intrinsic atomic orbitals, and bond orders are Wiberg–Mayer indices in similar orbitals.", "spin_orbit_coupling": "Its shift is that of self-consistent two-component PBE0, in a triple-zeta basis with spin–orbit core potentials on heavy atoms. A light degenerate radical has its first-order lowering instead, and a free F, Cl or Br atom has its hydride's shift plus that lowering (an atom's from the DFT code's built-in PBE atom)."}, "check_against_measurements": "This kind of step is unchecked, as the check had no such case. On 16 measured enthalpies of reductive elimination (of H2, CH4, SiH4 or a halogen, mostly from groups 13 and 14), ωB97M-V is off by a mean of 11 kJ/mol (3.7%), and passes the marks that were set beforehand.", "check_of_the_search": "Of 139 random reactions that were searched again, with 2.5 times the effort and other random starts, 0 of 263 species and 2 of 32 saddles came out over 4 kJ/mol lower. The largest fall in a barrier was 41 kJ/mol (13%). The reaction enthalpies moved by a mean of 0.1 kJ/mol (0.04%). That leaves out 1 whose repeat hadn't ended.", "products_less_reactants": {"enthalpy_at_298_K_kJ_per_mol": {"ωB97M-V": 78.3, "PBE0-D3(BJ)": 90.0, "r²SCAN-D4": 80.7, "ωB97M(2)": 80.6}, "agreement": "The 4 values agree on its sign. They span 12 kJ/mol, or 15% of ωB97M-V's.", "its_parts_kJ_per_mol": {"ωB97M-V electronic energy": 88.8, "spin–orbit shift": 0.2, "PBE0-D3(BJ) zero-point energy": -14.6, "heating to 298 K": 3.9}, "PBE0-D3(BJ)_entropy_at_298_K_J_per_mol_K": 178, "ωB97M-V_Gibbs_energy_at_1_bar_kJ_per_mol": {"298 K": 25, "500 K": -11, "700 K": -46}, "D3(BJ)_dispersion's_part_of_PBE0's_value_kJ_per_mol": 22.6}, "barrier": {"path": "One step, in the reactant's spin, in which a hydrogen moves from the alkyl group's second carbon to the ligand's donor atom, whose bond to that group breaks. No other mechanism was searched, and one may be faster.", "search": "It's the lowest found in 48 tries with the learned potential OrbMol-v2, refined in PBE0-D3(BJ). Only the potential's own saddle, which lies close by, was followed downhill to both sides.", "check_against_measurements": "This kind of step is unchecked, as the check had no such case. A check on 9 measured activation energies (of β-hydride elimination from alkyls of B, Al and Ga, and of the decay of SiH4, Si2H6 and GeH4) missed its marks, as only 5 gave a saddle in PBE0. With ωB97M-V added for such saddles, 9 of the same cases give one, and ωB97M-V is off by a mean of 10 kJ/mol (6.3%), and most on Si2H6, whose saddle lies under its products. Its changes between like molecules are 83% off, and too few are clear for a verdict.", "from_the_separate_reactants_to_the_saddle_without_tunnelling": {"enthalpy_at_298_K_kJ_per_mol": {"ωB97M-V": 245.5, "PBE0-D3(BJ)": 219.5, "r²SCAN-D4": 201.0, "ωB97M(2)": 239.1}, "agreement": "The 4 values agree on its sign. They span 44 kJ/mol, or 18% of ωB97M-V's.", "its_parts_kJ_per_mol": {"ωB97M-V electronic energy": 261.8, "spin–orbit shift": 0.3, "PBE0-D3(BJ) zero-point energy": -16.5, "heating to 298 K": 0.0}, "PBE0-D3(BJ)_entropy_at_298_K_J_per_mol_K": 0, "ωB97M-V_Gibbs_energy_at_1_bar_kJ_per_mol": {"298 K": 245, "500 K": 246, "700 K": 246}, "D3(BJ)_dispersion's_part_of_PBE0's_value_kJ_per_mol": -0.4}, "saddle_in_PBE0-D3(BJ)": {"imaginary_wavenumber_cm⁻¹": 1346, "breaking": [{"bond": "C–H", "length_Å": 1.626, "order": 0.32}, {"bond": "N–C", "length_Å": 1.531, "order": 0.9}], "forming": [{"bond": "N–H", "length_Å": 1.181, "order": 0.55}], "moving_hydrogen's_intrinsic_charge_e": 0.26, "centre's_intrinsic_charge_e": 1.13, "atoms_Å": "Pb 0.000 0.000 0.000; C -2.377 -0.554 3.589; C -1.089 -0.696 2.794; N -1.344 -0.975 1.392; C -1.545 -2.390 1.143; C -2.001 -2.685 -0.269; H -2.971 0.274 3.200; H -2.159 -0.358 4.641; H -2.985 -1.459 3.536; H -0.462 -1.481 3.249; H -0.524 0.235 2.900; H -0.646 -2.985 1.378; H -2.319 -2.744 1.836; H -2.130 -3.759 -0.411; H -2.951 -2.194 -0.482; H -1.278 -2.348 -1.018; C 0.725 1.524 -2.977; C -0.670 1.743 -2.434; N -1.189 0.598 -1.714; C -2.591 0.780 -1.357; C -3.517 0.385 -2.496; H 1.088 2.424 -3.477; H 1.441 1.278 -2.186; H 0.738 0.704 -3.695; H -0.696 2.663 -1.822; H -1.342 1.942 -3.279; H -2.825 0.168 -0.482; H -2.795 1.823 -1.062; H -3.333 0.977 -3.394; H -4.562 0.532 -2.210; H -3.372 -0.666 -2.752; C 2.556 -1.950 -2.903; C 1.323 -1.877 -2.015; N 1.613 -1.255 -0.732; C 2.154 -2.203 0.223; C 2.480 -1.587 1.565; H 2.936 -0.948 -3.105; H 2.315 -2.429 -3.856; H 3.356 -2.526 -2.436; H 0.550 -1.303 -2.531; H 0.911 -2.891 -1.879; H 1.484 -3.067 0.367; H 3.080 -2.615 -0.201; H 3.188 -0.764 1.458; H 2.920 -2.332 2.229; H 1.587 -1.203 2.066; C 2.969 1.980 0.396; C 1.633 2.675 0.521; N 0.626 1.838 1.211; C -0.605 2.669 1.580; C -0.204 3.035 2.965; H 2.899 1.062 -0.193; H 3.359 1.720 1.382; H 3.690 2.641 -0.088; H 1.740 3.586 1.119; H 1.253 2.976 -0.457; H -0.717 3.487 0.865; H -1.488 2.028 1.508; H 0.107 4.061 3.134; H -0.820 2.638 3.768; H 0.855 1.958 2.363"}}, "rates": {"method": "Transition-state theory for this one path, with no tunnelling or recrossing. It's capped where the step or its reverse would outrun the collisions of hard spheres 5 Å across. It's the forward rate alone, in the high-pressure limit, so a small molecule at a reactor's pressure can be far slower, and a surface far faster. The rates aren't checked against measurements, and an error of 10 kJ/mol changes one 8-fold at 300 °C. The methods share their entropies, whose error can be tenfold too, and isn't in the spread.", "200 °C": {"log10_of_the_rate_per_s": {"ωB97M-V": -14.1, "PBE0-D3(BJ)": -11.2, "r²SCAN-D4": -9.2, "ωB97M(2)": -13.4}, "spread_across_methods_in_powers_of_ten": 4.9, "in_ωB97M-V": {"set_by": "the saddle", "ΔH_kJ_per_mol": 246, "log10_of_the_prefactor_of_exp(−ΔH/RT)_per_s": 13.0}}, "300 °C": {"log10_of_the_rate_per_s": {"ωB97M-V": -9.3, "PBE0-D3(BJ)": -6.9, "r²SCAN-D4": -5.3, "ωB97M(2)": -8.7}, "spread_across_methods_in_powers_of_ten": 4.1, "in_ωB97M-V": {"set_by": "the saddle", "ΔH_kJ_per_mol": 246, "log10_of_the_prefactor_of_exp(−ΔH/RT)_per_s": 13.1}}, "400 °C": {"log10_of_the_rate_per_s": {"ωB97M-V": -5.9, "PBE0-D3(BJ)": -3.9, "r²SCAN-D4": -2.5, "ωB97M(2)": -5.4}, "spread_across_methods_in_powers_of_ten": 3.5, "in_ωB97M-V": {"set_by": "the saddle", "ΔH_kJ_per_mol": 246, "log10_of_the_prefactor_of_exp(−ΔH/RT)_per_s": 13.2}}}, "species": [{"species": "Pb(NEt2)4", "name": "tetrakis(diethylamido)lead", "formula": "C16H40N4Pb", "spin": "singlet", "starts_relaxed": {"by the learned potential": 56, "by DFT, until clearly higher": 2}, "in_PBE0-D3(BJ)": {"bonds_to_the_centre": [{"ligand": "NEt2", "count": 4, "distances_Å": {"Pb–N": 2.153}, "bond_order": 0.75, "relaxed_force_constant_N_per_m": 182, "ligand's_intrinsic_charge_e": -0.31}], "angles_degrees": {"N–Pb–N": [100, 107, 108, 109, 114, 118]}, "centre's_charge_e": {"intrinsic": 1.21, "Bader": 1.68}, "dipole_moment_D": 0.3, "highest_filled_level_eV": -5.54, "orbital_gap_eV": 4.19, "zero_point_energy_kJ_per_mol": 1453.5, "entropy_at_298_K_J_per_mol_K": 802, "strongest_harmonic_infrared_bands_[cm⁻¹,km/mol]": [[1066, 147], [2947, 306], [2955, 183], [3043, 130], [3129, 138]], "atoms_Å": "Pb 0.000 0.000 0.000; C -2.239 -0.500 3.643; C -0.993 -0.716 2.798; N -1.315 -0.969 1.403; C -1.620 -2.362 1.154; C -2.085 -2.634 -0.260; H -2.797 0.366 3.281; H -1.971 -0.326 4.689; H -2.905 -1.364 3.610; H -0.404 -1.545 3.222; H -0.359 0.171 2.872; H -0.768 -3.020 1.396; H -2.424 -2.660 1.840; H -2.279 -3.699 -0.399; H -3.001 -2.087 -0.485; H -1.335 -2.345 -1.003; C 0.710 1.570 -2.927; C -0.685 1.783 -2.381; N -1.208 0.628 -1.677; C -2.611 0.803 -1.324; C -3.535 0.410 -2.465; H 1.070 2.475 -3.419; H 1.429 1.326 -2.137; H 0.727 0.756 -3.651; H -0.703 2.693 -1.757; H -1.354 1.994 -3.225; H -2.846 0.191 -0.450; H -2.817 1.845 -1.026; H -3.344 1.002 -3.362; H -4.581 0.560 -2.185; H -3.391 -0.641 -2.721; C 2.454 -1.965 -2.956; C 1.235 -1.865 -2.054; N 1.566 -1.268 -0.767; C 2.047 -2.260 0.178; C 2.518 -1.665 1.486; H 2.858 -0.971 -3.157; H 2.191 -2.432 -3.908; H 3.246 -2.562 -2.499; H 0.473 -1.260 -2.552; H 0.792 -2.866 -1.924; H 1.293 -3.041 0.374; H 2.893 -2.778 -0.291; H 3.345 -0.974 1.325; H 2.850 -2.453 2.163; H 1.721 -1.116 1.998; C 2.938 1.826 0.449; C 1.631 2.571 0.598; N 0.567 1.745 1.136; C -0.629 2.522 1.443; C -0.507 3.274 2.759; H 2.844 0.968 -0.223; H 3.275 1.454 1.418; H 3.708 2.485 0.044; H 1.787 3.407 1.292; H 1.355 3.036 -0.364; H -0.870 3.233 0.636; H -1.488 1.848 1.517; H -1.428 3.821 2.971; H -0.323 2.576 3.578; H 0.310 3.997 2.742"}}, {"species": "Pb(NHEt)(NEt2)3", "name": "tris(diethylamido)(ethylamido)lead", "formula": "C14H36N4Pb", "spin": "singlet", "starts_relaxed": {"by the learned potential": 56, "by DFT, until clearly higher": 2}, "in_PBE0-D3(BJ)": {"bonds_to_the_centre": [{"ligand": "NHEt", "count": 1, "distances_Å": {"Pb–N": 2.144}, "bond_order": 0.77, "relaxed_force_constant_N_per_m": 193, "ligand's_intrinsic_charge_e": -0.33}, {"ligand": "NEt2", "count": 2, "distances_Å": {"Pb–N": 2.138}, "bond_order": 0.78, "relaxed_force_constant_N_per_m": 199, "ligand's_intrinsic_charge_e": -0.31}, {"ligand": "NEt2", "count": 1, "distances_Å": {"Pb–N": 2.175}, "bond_order": 0.7, "relaxed_force_constant_N_per_m": 168, "ligand's_intrinsic_charge_e": -0.31}], "angles_degrees": {"N–Pb–N": [100, 103, 107, 108, 113, 125]}, "centre's_charge_e": {"intrinsic": 1.23, "Bader": 1.68}, "dipole_moment_D": 1.51, "highest_filled_level_eV": -5.74, "orbital_gap_eV": 4.41, "zero_point_energy_kJ_per_mol": 1304.8, "entropy_at_298_K_J_per_mol_K": 761, "strongest_harmonic_infrared_bands_[cm⁻¹,km/mol]": [[2947, 122], [2958, 148], [2982, 116], [3121, 131], [3130, 150]], "atoms_Å": "Pb 0.000 0.000 0.000; C -0.746 -3.996 -1.746; C -0.191 -2.588 -1.636; N -0.272 -2.111 -0.260; H -0.169 -4.691 -1.130; H -0.709 -4.353 -2.778; H -1.781 -4.023 -1.402; H 0.829 -2.569 -2.046; H -0.783 -1.915 -2.263; H 0.397 -2.610 0.316; C -1.039 2.574 -3.301; C -0.781 2.292 -1.829; N -1.248 0.968 -1.441; C -2.660 0.966 -1.104; C -3.231 -0.427 -0.954; H -0.509 1.851 -3.923; H -0.697 3.577 -3.568; H -2.101 2.507 -3.544; H -1.257 3.076 -1.218; H 0.292 2.374 -1.638; H -2.868 1.548 -0.190; H -3.195 1.478 -1.914; H -4.295 -0.378 -0.718; H -2.741 -0.985 -0.152; H -3.107 -0.996 -1.877; C 3.011 0.723 1.550; C 3.072 0.237 0.120; N 1.948 0.693 -0.673; C 2.116 0.367 -2.085; C 3.011 1.369 -2.798; H 2.948 1.812 1.582; H 2.142 0.319 2.074; H 3.898 0.409 2.104; H 3.988 0.627 -0.340; H 3.181 -0.863 0.103; H 1.139 0.373 -2.576; H 2.521 -0.649 -2.222; H 2.590 2.373 -2.722; H 3.105 1.112 -3.856; H 4.016 1.392 -2.373; C -0.279 2.750 1.804; C -0.360 1.520 2.681; N -0.812 0.361 1.949; C -1.008 -0.828 2.751; C 0.236 -1.455 3.368; H -0.023 3.631 2.395; H 0.494 2.644 1.035; H -1.234 2.933 1.307; H 0.608 1.378 3.186; H -1.091 1.698 3.484; H -1.709 -0.566 3.556; H -1.511 -1.576 2.133; H 0.936 -1.781 2.593; H 0.764 -0.760 4.023; H -0.030 -2.333 3.961"}}, {"species": "C2H4", "name": "ethylene", "formula": "C2H4", "smiles": "C=C", "spin": "singlet"}], "run_times": ["search over shapes, conformers and spins, with the learned potential OrbMol-v2, 3 runs (6 to 61 atoms): 14 to 2,159 s each on 4 vCPUs (AMD EPYC).", "PBE0-D3(BJ) relaxations and vibrations, in the DFT code, 2 runs (55 to 61 atoms): 2,157 to 2,344 s each on 32 vCPUs (Intel Xeon).", "single points in four functionals, with PBE0's charges and bond orders, in the DFT code, 3 runs (55 to 61 atoms): 379 to 817 s each on 32 vCPUs (AMD EPYC, Intel Xeon).", "PBE0-D3(BJ) relaxations and vibrations, in the DFT code (6 atoms): 10 s on 4 vCPUs (AMD EPYC).", "single points in four functionals, with PBE0's charges and bond orders, in the DFT code (6 atoms): 17 s on 4 vCPUs (AMD EPYC).", "PBE0 single points without and with spin–orbit coupling, in the DFT code, 2 runs (61 atoms): 51 to 59 s each on 32 vCPUs (AMD EPYC, Intel Xeon).", "PBE0 single points without and with spin–orbit coupling, in the DFT code (55 atoms): 71 s on 16 vCPUs (AMD EPYC).", "PBE0 single points without and with spin–orbit coupling, in the DFT code (6 atoms): 3 s on 4 vCPUs (AMD EPYC).", "search for the saddle point, with the learned potential OrbMol-v2 (61 atoms): 3,631 s on 4 vCPUs (AMD EPYC).", "PBE0-D3(BJ) saddle search and vibrations, in the DFT code (61 atoms): 1,928 s on 32 vCPUs (Intel Xeon)."]}